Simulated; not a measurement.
{"film": "amorphous SiOₓ with x = 1.5", "guest": "Ir", "charge": "0", "method": "Plane-wave PAW DFT in our DFT code, at Γ, in fixed periodic cells with one added atom of the guest. Many starts were proposed by a learned potential, and r²SCAN found every structure here, with a cutoff of 330 eV, coarse grids and a held total spin. Energies are single points at those structures, with a free spin and the program's search for lower electronic states, in r²SCAN, r²SCAN+rVV10 and PBEsol at 570 eV, and in HSE06 and DD-PBE0 at 510 eV. (The cutoffs are smooth, and the program's warnings quote their upper ends, 10% higher.) Another method may prefer another site, spin or path than r²SCAN's. DD-PBE0 is PBE0 with 1/ε∞ of exact exchange, here 0.39. A full shell with a wide gap was tested for a magnetic state only in r²SCAN. There is no spin–orbit coupling, and no thermal or zero-point term. A cell's highest filled and lowest empty Kohn–Sham levels are given where they lie at the guest, shifted for its images, which can put them outside the gap.", "cells": "The film is modelled by 5 periodic cells, with no surface, which were chosen from 12 for a low energy and a wide gap. Each was built from chosen groups, with no dangling bond, by Wooten, Winer and Weaire's bond switching on our own rough springs, at a chosen 2.2 g/cm³, so its chemistry is assumed, and a deposited film has more defects. The learned potential PET-MAD-S 1.6 then relaxed each, with or without a brief anneal, and kept whichever of 60 or more local disturbances lowered it, and r²SCAN+rVV10 relaxed it to zero stress. This record uses 2 of them.", "check_against_measurements": "This film and charge haven't been checked. In the method's main check, which it missed, singly charged ions' barriers in SiO₂ and As₂Se₃ were about a quarter too low. Six looser comparisons were from 56% too low to 31% too high, and four disputed or doubtful measurements were missed by factors of 2 to 9.", "known_errors": "Cells' barriers scatter by a median 21% of their mean. A missed chain leaves a barrier too high, and a missed site too low. Searched twice as hard from another seed, 11 barriers under 2.8 eV moved by a mean of 7% (37% at worst). Higher ones are usually too high: 11 moved by a mean of 12% (39% at worst), mostly downwards. The RPA, at r²SCAN's structures, differed from 113 full shells' barriers by a mean of 4%, and VASP's r²SCAN from 14 barriers by 1%. In cells four times as large, 9 barriers at charge +1 moved by a mean of 1.4%, and 3 other saddles weren't found again. Real films have rarer and deeper traps, and other defects, than a few small cells do.", "film_alone": {"atoms_in_a_cell": {"Si": 44, "O": 66}, "density_g_per_cm3": 2.22, "r²SCAN_permittivity_at_Γ_as_a_median_of_three_cells": {"static": 4.45, "optical": 2.58}, "gap_at_Γ_eV": {"r²SCAN": 3.25, "r²SCAN+rVV10": 3.2, "PBEsol": 2.83, "HSE06": 4.02, "DD-PBE0": 5.84}}, "definitions": "A cell's barrier is the highest top on the lowest chain of hops found that takes the guest from its lowest site to a site at least 10 Å away, and counts from the lowest site. The search, in r²SCAN, pulled the guest from the low sites in many directions, ran elastic bands between some of them, converged the saddles that mattered, and relaxed to both sides of each. The other methods were run only at the first site and r²SCAN's one or two highest tops, so they can miss their own highest. It's that atom's own barrier, with no field and no other defect. The charge is the whole cell's, and the barrier has no correction for its images. The film's strain energy is that of its atoms as they stand, with the guest taken away, over the untouched film. Its lasting change compares the last site with the first, each emptied and relaxed. Two of the film's atoms count as bonded up to 0.33 Å over their covalent radii's sum, unless both are Si, Ge, B or P and they share two or more N, O or C neighbours. A bond is listed as broken or made only if their distance also changes by over 0.5 Å, and a metal's contacts with metals, Si or Ge aren't listed.", "this_charge's_mean_energy_over_the_stablest_at_mid-gap_eV": {"r²SCAN": 0.0, "HSE06": 0.0}, "methods_spread_percent_of_r²SCAN's": 10, "methods_agree_on_the_cells'_order": true, "rates": {"about": "log₁₀ of the rate a second of such a move, from each method's mean barrier, with an assumed prefactor of 10¹³ a second, no field, and the film and the charge unchanged. An error of 0.2 eV is 1.5 powers of ten at 400 °C.", "100 °C": {"r²SCAN": -34.1, "r²SCAN+rVV10": -34.3, "PBEsol": -34.9, "HSE06": -36.3, "DD-PBE0": -38.9, "r²SCAN's_slowest_and_fastest_cells": [-47.9, -20.3]}, "400 °C": {"r²SCAN": -13.1, "r²SCAN+rVV10": -13.2, "PBEsol": -13.6, "HSE06": -14.3, "DD-PBE0": -15.7, "r²SCAN's_slowest_and_fastest_cells": [-20.7, -5.5]}}, "by_cell": {"cell 1": {"search": "9 paths that a learned potential proposed, 780 pulls (307 of them drawing together atoms of the film that had lost a bond) and 15 bands met 307 sites and 56 converged saddles, in 34,948 force calls, of which the last 14,364 gained little or nothing.", "r²SCAN": {"lowest_site": {"film's_bonds_changed": {"broken": {"Si–Si": 5, "Si–O": 2}, "made": {"Si–Si": 1, "Si–O": 4}}, "neighbours_Å": "Si 2.27, Si 2.29, Si 2.31, Si 2.31, Si 2.41, Si 2.51", "cell's_moment_μB": 1.0, "guest's_Hirshfeld_moment_μB": 0.09, "highest_filled_level": {"over_the_film's_valence_edge_eV": 1.03, "share_on_the_guest": 0.11}, "lowest_empty_level": {"over_the_film's_valence_edge_eV": 2.36, "share_on_the_guest": 0.08}, "film's_strain_energy_eV": 8.98, "atoms_within_3.6_Å_of_the_guest_xyz": "Si -1.79 -0.52 1.29; Si -1.19 0.12 -1.95; Si 1.07 0.91 1.84; Si 0.43 2.25 -0.36; Si 1.72 -1.00 -1.36; Si -0.06 -2.19 1.24; O 1.66 2.40 1.04; O -3.16 -1.00 0.49; O 0.12 1.59 2.98; O 2.58 -2.18 -0.54; O -0.75 3.37 0.00; O 1.15 -1.83 -2.70; O -1.14 1.51 -2.90; O 1.27 2.80 -1.63; O -1.38 -1.08 -3.02; O -3.00 0.57 -1.77; O 2.43 0.39 2.61"}, "highest_top": {"distance_from_the_lowest_site_Å": 6.9, "film's_bonds_changed_since_then": {"broken": {"Si–Si": 1, "Si–O": 4}, "made": {"Si–Si": 5, "Si–O": 1}}, "neighbours_Å": "O 1.93, Si 2.18", "cell's_moment_μB": 1.0, "guest's_Hirshfeld_moment_μB": 0.48, "lowest_empty_level": {"over_the_film's_valence_edge_eV": 1.45, "share_on_the_guest": 0.42}, "film's_strain_energy_eV": 4.46, "atoms_within_3.6_Å_of_the_guest_xyz": "O 0.18 1.79 -0.72; Si 1.35 -0.90 -1.46; Si 1.56 1.97 0.22; Si -0.71 -1.55 -2.49; O -2.16 -1.51 -1.78; O -2.01 2.13 1.26; O 2.45 -2.00 -1.00; O -0.96 -2.64 1.81; Si 2.42 1.00 2.28; O 2.19 -2.21 1.66"}, "hops": [{"top_eV": 2.44, "top_is": "the highest point of a pull or a band, as no saddle converged", "neighbours_at_the_top_Å": "Si 2.18, Si 2.31, Si 2.31, Si 2.32, O 2.42, Si 2.82", "next_site_eV": 0.74, "neighbours_there_Å": "Si 2.14, Si 2.29, Si 2.31, Si 2.44, O 2.48, Si 2.71", "guest_moves_Å": 0.8, "film's_largest_move_Å": 1.3, "lesser_sites_passed": 3}, {"top_eV": 2.35, "neighbours_at_the_top_Å": "Si 2.13, Si 2.29, Si 2.36, Si 2.40, O 2.45", "next_site_eV": 1.23, "neighbours_there_Å": "Si 2.29, Si 2.35, Si 2.40, Si 2.44, Si 2.45", "guest_moves_Å": 2.3, "film's_largest_move_Å": 1.3, "lesser_sites_passed": 3}, {"top_eV": 3.15, "neighbours_at_the_top_Å": "Si 2.16, Si 2.24, O 2.56, Si 2.87", "next_site_eV": 0.82, "neighbours_there_Å": "Si 2.27, Si 2.28, Si 2.30, Si 2.42, Si 2.44", "guest_moves_Å": 4.3, "film's_largest_move_Å": 1.6, "lesser_sites_passed": 9}, {"top_eV": 4.49, "neighbours_at_the_top_Å": "O 2.23, Si 2.23, Si 2.51, O 2.59, Si 2.67", "next_site_eV": 2.0, "neighbours_there_Å": "Si 2.14, Si 2.26, O 2.33, Si 2.34", "guest_moves_Å": 4.0, "film's_largest_move_Å": 1.6, "lesser_sites_passed": 6}, {"top_eV": 4.0, "top_is": "the highest point of a pull or a band, as no saddle converged", "neighbours_at_the_top_Å": "Si 2.21, O 2.30, Si 2.56, Si 2.75", "next_site_eV": 2.02, "neighbours_there_Å": "Si 2.13, Si 2.28, O 2.29, Si 2.36", "guest_moves_Å": 1.3, "film's_largest_move_Å": 0.7, "lesser_sites_passed": 1}, {"top_eV": 4.51, "neighbours_at_the_top_Å": "O 1.93, Si 2.18", "next_site_eV": 2.85, "neighbours_there_Å": "Si 2.17, Si 2.24, Si 2.25", "guest_moves_Å": 5.7, "film's_largest_move_Å": 1.2, "lesser_sites_passed": 3}], "film's_bonds_changed_at_the_end": {"broken": {"Si–Si": 3, "Si–O": 3}, "made": {"Si–Si": 5, "Si–O": 1}}, "lasting_change_in_the_film_eV": -4.38}}, "cell 2": {"search": "8 paths that a learned potential proposed, 393 pulls (150 of them drawing together atoms of the film that had lost a bond) and 6 bands met 122 sites and 38 converged saddles, in 14,488 force calls, of which the last 3,747 gained little or nothing.", "r²SCAN": {"lowest_site": {"film's_bonds_changed": {"broken": {"Si–Si": 3}}, "neighbours_Å": "Si 2.15, Si 2.23, Si 2.36, Si 2.38", "cell's_moment_μB": 1.0, "guest's_Hirshfeld_moment_μB": 0.4, "highest_filled_level": {"over_the_film's_valence_edge_eV": 0.73, "share_on_the_guest": 0.32}, "lowest_empty_level": {"over_the_film's_valence_edge_eV": 1.56, "share_on_the_guest": 0.34}, "film's_strain_energy_eV": 4.61, "atoms_within_3.6_Å_of_the_guest_xyz": "Si 0.60 -1.91 -0.80; Si -0.66 0.84 -1.95; Si -2.32 -0.18 0.38; Si 0.40 -0.99 2.13; O 2.39 1.10 0.60; Si 2.37 0.27 2.05; O -0.47 -3.08 -0.85; O -2.67 -0.21 2.00; O -1.33 2.33 -2.07; O -1.28 -0.08 -3.14; O 1.90 -2.46 -1.56; O -3.23 -1.42 -0.24; O -0.76 3.44 0.38; O -0.28 2.34 2.70"}, "highest_top": {"distance_from_the_lowest_site_Å": 7.0, "film's_bonds_changed_since_then": {"broken": {"Si–Si": 1}, "made": {"Si–Si": 3}}, "neighbours_Å": "Si 2.16, Si 2.28, Si 2.56, O 2.64, Si 2.76, Si 3.01", "cell's_moment_μB": 1.0, "guest's_Hirshfeld_moment_μB": 0.37, "highest_filled_level": {"over_the_film's_valence_edge_eV": 0.44, "share_on_the_guest": 0.26}, "lowest_empty_level": {"over_the_film's_valence_edge_eV": 1.35, "share_on_the_guest": 0.35}, "film's_strain_energy_eV": 4.42, "atoms_within_3.6_Å_of_the_guest_xyz": "Si -0.59 -0.22 -2.07; Si -1.39 1.69 0.65; Si 1.83 0.56 -1.70; O 0.91 0.07 2.47; Si -1.72 -2.03 -0.75; O 0.91 -0.48 -2.67; Si 1.05 1.67 2.10; O -0.47 2.26 1.92; Si 2.62 1.41 0.46; Si -0.06 -1.07 3.11; O -2.78 1.20 1.38; O -0.95 -3.21 0.08; O 0.16 -2.43 2.31; O 2.92 -1.65 0.81; O -1.58 -0.54 3.05; O -3.12 -1.61 -0.05; O -1.42 0.64 -3.16; O 1.67 2.03 -2.39"}, "hops": [{"top_eV": 1.71, "neighbours_at_the_top_Å": "Si 2.13, O 2.24, Si 2.26, Si 2.30", "next_site_eV": 1.11, "neighbours_there_Å": "Si 2.23, Si 2.25, Si 2.25, O 2.44", "guest_moves_Å": 2.3, "film's_largest_move_Å": 0.9, "lesser_sites_passed": 1}, {"top_eV": 2.35, "neighbours_at_the_top_Å": "Si 2.16, Si 2.23, Si 2.45, O 2.53, Si 2.61", "next_site_eV": 1.74, "neighbours_there_Å": "Si 2.18, Si 2.23, Si 2.32, O 2.59, Si 2.78", "guest_moves_Å": 2.0, "film's_largest_move_Å": 1.5, "lesser_sites_passed": 1}, {"top_eV": 2.07, "neighbours_at_the_top_Å": "Si 2.18, Si 2.21, Si 2.31, Si 2.39, O 2.57", "next_site_eV": 0.72, "neighbours_there_Å": "Si 2.25, Si 2.30, O 2.31, Si 2.32, Si 2.38, Si 2.55", "guest_moves_Å": 2.0, "film's_largest_move_Å": 2.2, "lesser_sites_passed": 1}, {"top_eV": 2.43, "neighbours_at_the_top_Å": "Si 2.19, Si 2.27, Si 2.32, Si 2.35, Si 2.92", "next_site_eV": 1.37, "neighbours_there_Å": "Si 2.23, Si 2.37, Si 2.37, Si 2.38, Si 2.42", "guest_moves_Å": 2.8, "film's_largest_move_Å": 2.3, "lesser_sites_passed": 3}, {"top_eV": 2.47, "neighbours_at_the_top_Å": "Si 2.16, Si 2.28, Si 2.56, O 2.64, Si 2.76, Si 3.01", "next_site_eV": 1.48, "neighbours_there_Å": "Si 2.12, O 2.24, Si 2.30, Si 2.35", "guest_moves_Å": 2.2, "film's_largest_move_Å": 1.1, "lesser_sites_passed": 3}, {"top_eV": 1.79, "neighbours_at_the_top_Å": "Si 2.14, Si 2.28, O 2.33, Si 2.40, Si 3.04", "next_site_eV": 0.18, "neighbours_there_Å": "Si 2.28, Si 2.37, Si 2.40, Si 2.46, Si 2.73", "guest_moves_Å": 2.2, "film's_largest_move_Å": 1.2}], "film's_bonds_changed_at_the_end": {"broken": {"Si–Si": 1}, "made": {"Si–Si": 3}}, "lasting_change_in_the_film_eV": 0.0}}}, "run_times": ["further relaxations at one charge, in r²SCAN at the searches' cutoff, in our DFT code, 2 runs (111 atoms): 136 to 174 s each on one H100.", "a stretch of the search for hops, in r²SCAN at the searches' cutoff, in our DFT code, 6 runs (111 atoms): 511 to 4,223 s each on one H100.", "searches for saddles and their ends with a learned potential, and not DFT, 4 runs (111 atoms): 216 to 460 s each on one shared H100.", "saddles from proposed paths, in r²SCAN at the searches' cutoff, in our DFT code, 2 runs (111 atoms): 242 to 411 s each on one H100.", "single points in r²SCAN, with the search for lower states, in our DFT code, 7 runs (110 to 111 atoms): 334 to 642 s each on 8 vCPUs (AMD EPYC 9755, Intel Xeon 6975P-C, Intel Xeon Platinum 8488C).", "single points in r²SCAN, then r²SCAN+rVV10, then PBEsol, with the search for lower states, in our DFT code, 6 runs (111 atoms): 179 to 278 s each on 8 vCPUs (AMD EPYC 9755).", "single points in HSE06, then DD-PBE0, with the search for lower states, in our DFT code, 6 runs (111 atoms): 23 to 47 s each on one H100.", "relaxations of the film with the guest taken out, in r²SCAN at the searches' cutoff, in our DFT code, 2 runs (110 atoms): 213 to 222 s each on 4 vCPUs (AMD EPYC 9755)."]}